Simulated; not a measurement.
{"formula": "Ba3Cu2O6", "space_group": "I4/mmm", "property": "relaxed structure and formation energy", "method": {"name": "r²SCAN", "program": "dft", "known_error": "On oxides and halides in our tests, it missed measured formation enthalpies by 0.07 eV per atom and volumes by 1% on average. Its competing phases and elements may have used any of our builds. Put on one zero, their energies agreed within 0.13 meV per atom in nine of ten, but about one magnetic run in fifty ended in another state."}, "notes": ["A learned potential took the relaxation's first steps, and DFT finished it. No distortion of lower symmetry was looked for, except any that an order of spins or orbitals brings, so the crystal may be unstable against one.", "The hull is built from a list of measured and predicted phases of these elements, in the same method. Most of those were relaxed by a learned potential and then loosely by DFT, which in a few left the potential's cell as it was.", "In our tests the cohesive energies of 22 transition metals missed by 0.4 eV per atom on average, and a compound carries its elements' errors in proportion.", "A label such as Ba1 counts that element's sites, in the structure's order.", "The formation energy is relative to bcc Ba, fcc Cu and O₂ molecules.", "Our list of phases has no other structure of this formula, so none was compared.", "Without a U, r²SCAN can turn an insulating oxide or halide with moments into a metal.", "r²SCAN can give a metal moments that are too large, or that the real one lacks, and can choose the wrong order."], "caution": "Some of these results are doubtful; see the notes after them.", "structure": {"cell": {"a": 3.965, "c": 21.321}, "sites": [["Ba", "2a", 0, 0, 0], ["Ba", "4e", 0, 0, 0.1801], ["Cu", "4e", 0, 0, 0.3982], ["O", "4e", 0, 0, 0.3072], ["O", "8g", 0, 0.5, 0.0887]], "relaxed_in": "r²SCAN", "before_relaxation": {"source": "a calculated one from the Alexandria database", "space_group": "I4/mmm", "cell": {"a": 4.001, "c": 21.722}, "sites": [["Ba", "2a", 0, 0, 0], ["Ba", "4e", 0, 0, 0.1803], ["Cu", "4e", 0, 0, 0.3974], ["O", "4e", 0, 0, 0.3061], ["O", "8g", 0, 0.5, 0.0878]]}}, "values": {"formation_energy_eV_per_atom": -1.884, "energy_above_hull_meV_per_atom": 89, "cohesive_energy_eV_per_atom": 4.7, "band_gap_eV": 0.0, "states_at_fermi_level_per_eV_per_atom": 0.17, "unenhanced_sommerfeld_coefficient_mJ_per_K2_per_mol_of_atoms": 0.41, "density_g_per_cm3": 6.29, "volume_Å3_per_atom": 15.23, "magnetic_order": "antiferromagnetic", "kind_of_order_is_decided_in_this_method": true, "net_moment_μB_per_formula_unit": 0.0, "dimensions_of_bonding": 3, "is_polar": false, "nearest_neighbours_Å": {"Cu–O": 1.94, "Ba–O": 2.71}, "neighbours": {"Ba1": "8 O at 2.74 Å [distorted BaO₈ cube]", "Ba2": "9 O (1 at 2.71, 4 at 2.78 and 4 at 2.82 Å)", "Cu": "5 O (1 at 1.94 and 4 at 2.00 Å) [CuO₅ square pyramid]", "O1": "1 Cu at 1.94 Å and 5 Ba (1 at 2.71 and 4 at 2.82 Å)", "O2": "2 Cu at 2.00 Å (164° apart) and 4 Ba (2 at 2.74 and 2 at 2.78 Å)"}, "shortest_distances_of_other_pairs_Å": {"Ba–Cu": 3.26, "Ba–Ba": 3.84, "Cu–Cu": 3.96}, "lowest_mixture_of_other_formulas": [{"formula": "Ba4Cu2O7", "space_group": "P2_1/c", "share_of_atoms": 0.788, "formation_energy_eV_per_atom": -2.115, "structure_is_by_analogy": true}, {"formula": "BaCu2O4", "space_group": "Cmmm", "share_of_atoms": 0.212, "formation_energy_eV_per_atom": -1.446, "structure_is_from": "our own calculations"}], "energy_above_that_mixture_meV_per_atom": 89}, "notes_on_the_results": {"notes": ["The states at the Fermi level are averaged over about 0.1 eV. Its bands overlap so little that this average may be what gives it most of them, so they and the Sommerfeld coefficient are only rough.", "Through its 8 O, Ba1 shares faces with 2 Ba, edges with 4 Ba and 8 Cu, and corners with 8 Ba. Through its 9 O, Ba2 shares faces with 5 Ba and 4 Cu, edges with 4 Ba, and corners with 8 Ba and 1 Cu. Through its 5 O, Cu shares faces with 4 Ba, edges with 4 Ba, and corners with 1 Ba and 4 Cu (Cu–O–Cu 164°).", "It has no gap, as the valence and conduction bands overlap, by at least 0.16 eV."]}, "run_times": {"relaxation_and_ground_state": ["The learned potential PET-MAD, first guess at the structure, which DFT may not use (11 atoms): 13 s on 4 vCPUs (AMD EPYC).", "r²SCAN single point, 5 runs (11 atoms): from 9 s (243 k-points, light settings) to 27 s (243 k-points, spin-polarised, light settings) on 4 vCPUs (AMD EPYC), summing to 84 s.", "r²SCAN single point, 8 runs (spin-polarised): from 12 s to 30 s (both of those: 22 atoms, 100 k-points, light settings) on 16 vCPUs (AMD EPYC), summing to 2.3 min.", "r²SCAN relaxation, 2 runs (spin-polarised): 16 s (11 atoms, 256 k-points, 6 steps) and 23 s (22 atoms, 128 k-points, 4 steps) on 16 vCPUs (AMD EPYC).", "r²SCAN relaxation (22 atoms, 128 k-points, spin-polarised, 7 steps): 18 min on 16 vCPUs (AMD EPYC).", "r²SCAN single point, 2 runs (22 atoms, 280 k-points, spin-polarised): 3.9 to 4.5 min each on 16 vCPUs (AMD EPYC).", "r²SCAN single point with band energies, 2 runs (22 atoms, 280 k-points, spin-polarised): 38 s (bands at 23 k-points) and 61 s (bands at 147 k-points) on 16 vCPUs (AMD EPYC).", "Together these used 8.4 vCPU-hours."]}}